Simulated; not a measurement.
{"formula": "CeAuIn", "space_group": "P-62m", "property": "Bader charges", "method": {"name": "r²SCAN, with Bader's analysis of the density", "program": "our DFT code", "known_error": "In our tests on over 100 crystals, our DFT code's and VASP's mean charges of an element differed by 0.01 e in the median, and by about 0.3 e at most, in perchlorates, where our DFT code's match a calculation with all the electrons."}, "notes": ["Sites are numbered by element in the order of the structure's list, and are given only where an element's atoms differ by 0.05 e or more.", "A Bader charge is not an oxidation state: in a salt it's usually smaller, and in an alloy it also counts how the atoms share the space.", "Our own script averages the atoms' charges, and gives any maximum of the density on a bond between two like atoms of a non-metal or metalloid to those atoms.", "Electrons between the atoms, as in an electride, count as an atom's unless the density has a maximum there.", "The values leave out spin–orbit coupling.", "The remaining notes are on the crystal's structure and ground state.", "r²SCAN leaves the 4f electron of trivalent Ce at the Fermi level, which can make an insulator a metal. A partly filled 4f shell has several states in r²SCAN, and a calculation can end in one that is up to 0.1 eV per atom above the lowest.", "r²SCAN can give a metal moments that are too large, or that the real one lacks, and can choose the wrong order."], "caution": "The crystal's structure or ground state is in some doubt; see the notes after the results.", "structure": {"cell": {"a": 7.766, "c": 4.269}, "sites": [["Ce", "3f", 0.4146, 0, 0], ["Au", "1a", 0, 0, 0], ["Au", "2d", "1/3", "2/3", 0.5], ["In", "3g", 0.7523, 0, 0.5]], "relaxed_in": "r²SCAN", "starting_structure": "a measured one from the Crystallography Open Database"}, "values": {"mean_charges_e": {"Ce": 1.48, "Au": -1.47, "In": -0.01}, "charges_of_unlike_sites_e": {"Au1": -1.36, "Au2": -1.52}, "mean_basin_volumes_Å3": {"Ce": 22.2, "Au": 28.4, "In": 23.7}}, "ground_state": {"method": "r²SCAN", "program": "our DFT code", "energy_above_hull_meV_per_atom": 0, "magnetic_order": "ferromagnetic", "kind_of_order_is_decided_in_this_method": false}, "notes_on_the_results": {"notes": ["The remaining notes are on the crystal's structure and ground state.", "One compound that might be among its lowest competing phases, Ce₂Au₃In₅ (space group Pnma, with 80 atoms in its primitive cell), went uncalculated, so the energy above the hull may be too low.", "The magnetic order is undecided, since the lowest states are too close to rank with confidence.", "The magnetic order is in doubt, since the runs that ranked the orders may have filled the orbitals differently."]}, "run_times": {"this_property": ["Our DFT code, r²SCAN single point with Bader charges (9 atoms, 588 k-points, spin-polarised): 1.9 min on 16 vCPUs (AMD EPYC)."]}}